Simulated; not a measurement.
{"title": "A matched pair for the selective deposition of Ru: Ru(dmpd)₂, with no inhibitor, on Ru(0001) and on SiO₂", "precursor": "Ru(dmpd)₂ [bis(2,4-dimethylpentadienyl)ruthenium]", "co-reactant": "H₂ [hydrogen]", "series": ["Selective deposition: Ru(dmpd)₂ [bis(2,4-dimethylpentadienyl)ruthenium], with no inhibitor, on two surfaces. The first is each member in turn, and the second is amorphous SiO₂ with 4.1 OH per nm²", "Selective deposition: each precursor, with no inhibitor, on two surfaces. The first is bare Ru(0001), and the second is amorphous SiO₂ with 4.1 OH per nm²", "Selective deposition: Ru(dmpd)₂ [bis(2,4-dimethylpentadienyl)ruthenium], with no inhibitor, on two surfaces. The first is bare Ru(0001), and the second is each member in turn"], "method": "Plane-wave PAW DFT, on periodic slabs. Learned potentials quenched any glass and proposed the poses and paths, and r²SCAN+rVV10 refined the lowest, so it gives the structures, bond lengths and charges. The other functionals' energies are single points on those structures, with hybrids only where the slab has a gap. A lower pose or path may exist, and only a few sorts of first reaction were searched.", "known_errors": "Such calculations failed our test of whether they predict a measured selectivity. A kinetic rule, which we fixed beforehand, turned their energies into a call of growth on one surface, on the other, or with no selectivity. It was right for 22 of 50 published cases (44%), where always saying “no selectivity” is right for 25. Of the 25 selective cases it got 6 and had 3 backwards, and it called 9 of the other 25 selective. Where all the functionals agreed it was right for 19 of 38. On 24 further cases it got 11, as does that same guess. This tests the slabs, the energies and that rule together, and says nothing of any one energy's accuracy. The simpler comparisons of rates that are given here weren't tested themselves, and neither they nor the methods' agreement should be read as a forecast of whether or where a film grows. Each surface is one small, ideal patch, which is taken to stay as it is. A rate is that of the most reactive site that was found, however scarce, so a face with few such sites can seem as reactive as one with many. Steps, grain boundaries, dirt, later reactions, the precursor's decomposition in the gas and the growth of nuclei are left out, so a ratio of first steps' rates isn't a film's selectivity. This method's transition states missed our check against measurements: r²SCAN+rVV10 put 18 of 19, mostly of small molecules on silicon and metals, lower against the gas than experiments do, and was off by 0.38 eV on average (76% of their mean size, or 3.7 decades in a rate at 250 °C), and rev-vdW-DF2 by 0.30 eV (59%). A second check judged r²SCAN+rVV10's mean errors by pass marks that we fixed beforehand. Its measurements are mostly of small molecules, and its desorptions mostly of weakly bound ones, near 200 K. The 55 free-energy barriers to desorption from metals were 22% off, mostly too high, which passes, but is no better than guessing one value for all (rev-vdW-DF2 was 30% off, mostly too low, and misses). Without Au and Ag r²SCAN+rVV10's error is 32%, which would miss. The 31 on bare oxides and graphite were 18% off, which passes (rev-vdW-DF2 was 29% off, and misses). The 20 prefactors of desorption were 1.5 decades off, mostly too high, which only just passes, but is no better than guessing one value for all. The 16 free-energy barriers to a first reaction on metals were 26% off, mostly too low, which misses (rev-vdW-DF2 was 26% off, mostly too low, and misses). The 14 free-energy barriers to a layer's decomposition on metals were 51% off, mostly too high, which misses, and is no better than guessing one value for all (rev-vdW-DF2 was 50% off, and misses). The worst was four times too high, in a perfect layer that left its fragments no free site, and 3 more layers gave no value. The 10 chances that a precursor reacts at a collision were 4.2 decades off, too high in 8, which misses, and is no better than guessing one value for all (rev-vdW-DF2 was 4.0 decades off, too high in 8, and misses). About half of those references are our estimates from the dose that saturates a face, whereas the calculation is for its best site. The 12 chances that H₂ or CH₄ reacts at a collision with a metal were 1.6 decades off, too high in 12, which passes (rev-vdW-DF2 was 1.0 decades off, too high in 10, and passes). The 43 full layers' densities were 27% off, which misses. On metals the outcome was right for 42 of 43 molecules that react on heating, and 18 of 27 that leave whole, which misses. Another 5 of its slowest cases hadn't ended. No rate was checked for a precursor of Mo, Ru or Hf, on a native oxide, or for any precursor on a layer. The SiO₂ slab isn't in its lowest form. The values here count from the slab as it was prepared, unless they say otherwise.", "definitions": "Energies are electronic ones, in eV, with no zero-point term. A binding energy, a top and a reaction energy count from the surface and the molecule apart, and are negative where they lie lower. A reaction's top is its highest saddle, or what stands in for one, and its products may lie higher still. Its barrier is that top above the whole molecule's bound state, as it's given. No barrier was searched between that state and the gas or a path's start, so the desorption barrier is taken as the binding's size. A reaction's values are those of the site where its path was followed, and its product may lie lower at another. A table of the fastest reaction's rates takes each method's own fastest at each temperature. A star marks what is bound to the surface, and ·H a molecule or ligand that has taken up a hydrogen.", "rates": {"about": "Rates are by transition-state theory, from each named method's energies on r²SCAN+rVV10's structures, with a value for each temperature. The spread is the range of the methods' logarithms. rev-vdW-DF2 and optB88-vdW are close kin, so their agreement shows little. Gases are ideal, with their translation, rigid rotation, symmetry number and spin. Calculated vibrations are r²SCAN+rVV10's harmonic ones, of the whole molecule and of the surface's light atoms that it engages. A small imaginary one counts as real, and any under 50 cm⁻¹ is raised to that. Every site is taken to cover 0.2 nm², to match the calculated one, to ignore its neighbours and to trap each molecule that strikes it while it's empty. Desorption follows from that by detailed balance. “At once” marks a constant over kT/h, about 10¹³ s⁻¹, where this theory fails and no spread is given. A reaction's rate is how fast an unreacted site is converted for good, if that were its only reaction. A product can fall back until its by-product leaves, or until a further step uses it up, which is assumed to take a second. Only the time that a site spends unreacted is counted, so a rate can exceed that step's. An H atom that splits off an arriving molecule on a metal is assumed not to return. The rate includes the wait for a molecule, so it can't exceed the collisions, and methods that all reach that limit may still differ on the barrier. Tunnelling, other conformers and a weakly bound molecule's free gliding are left out, so the spread isn't the whole error. These are single steps on an ideal face, and not rates of growth.", "celsius": [150, 250, 350], "pressures_Pa": {"precursor": 10, "co-reactant": 100}}, "surfaces": {"Ru(0001)": {"is": "bare Ru(0001)", "work_function_eV": {"r²SCAN+rVV10": 5.15}}, "SiO₂": {"is": "amorphous SiO₂ with 4.1 OH per nm²", "note": "This is one patch of 1.5 nm² of one glass, whose sites differ from each other and from other patches'. It has strained small rings, and hollows about 5 Å deep.", "slab's_band_edges_from_the_vacuum_eV": {"r²SCAN+rVV10": {"highest_filled": -8.15, "lowest_empty": -1.93}, "HSE06-D3(BJ)": {"highest_filled": -9.09, "lowest_empty": -1.75}}}}, "precursor_on_the_clean_surfaces": {"Ru(0001)": {"cell": "1.01 nm², 64 atoms before the gas, 3×3 k-points and 510 eV", "doubts": ["Some of these results are doubtful; see the notes after them."], "whole_molecule": {"held_by": "3 bonds between its Ru and the face's Ru and 8 bonds between its C and the face's Ru", "shortest_distances_Å": {"its Ru to the face's Ru": 2.62, "its C to the face's Ru": 2.16}, "its_most_stretched_bond": "Ru–C, by 91%", "bader_charge_of_the_bound_molecule_e": -0.93, "binding_energy_eV": {"r²SCAN+rVV10": -3.71, "rev-vdW-DF2": -3.01, "optB88-vdW": -2.71, "spread": "1.00 eV (27%)"}, "vibrations": "calculated", "desorption": {"log10_prefactor_per_second_at_250_C": 19.7, "log10_rate_constant_per_second": {"r²SCAN+rVV10": [-27.1, -18.2, -12.1], "rev-vdW-DF2": [-18.8, -11.4, -6.5], "optB88-vdW": [-15.1, -8.5, -4.0], "spread": [12.0, 9.7, 8.1]}}}, "fastest_reaction_by_r²SCAN+rVV10_at_250_C": {"equation": "Ru(dmpd)₂ → C₁₄H₂₁Ru* + H*, by C–H scission", "doubts": ["Some of these results are doubtful; see the notes after them."], "sort": "scission of one of its C–H bonds", "lengths_at_its_top_Å": {"C–H, parting": 1.42}, "bader_charge_of_the_gas's_atoms_at_its_end_e": -1.31, "barrier_eV": {"r²SCAN+rVV10": 0.06, "rev-vdW-DF2": 0.06, "optB88-vdW": 0.1, "spread": "0.04 eV"}, "top_eV": {"r²SCAN+rVV10": -3.65, "rev-vdW-DF2": -2.96, "optB88-vdW": -2.6, "spread": "1.05 eV (29%)"}, "reaction_energy_eV": {"r²SCAN+rVV10": -4.45, "rev-vdW-DF2": -3.7, "optB88-vdW": -3.37, "spread": "1.08 eV (24%)"}, "vibrations": "calculated", "notes_on_the_results": {"doubts": ["On its path the molecule comes near its periodic image, so the values include that contact.", "Its reaction energy is that of a lower form of the product, to which no way was calculated."]}}, "notes_on_the_results": {"doubts": ["The bound molecule comes within 2.5 Å of its periodic image, so its energy includes that contact.", "The bound molecule has a bond far longer than in the gas (Ru–C, by 91%), so it's only loosely called whole. Its binding, and the barriers that count from it, are those of a molecule that has already opened or partly come apart."]}}, "SiO₂": {"cell": "1.45 nm², 101 atoms before the gas, 1×1 k-points and 540 eV", "whole_molecule": {"held_by": "no bond or hydrogen bond, going by distances", "shortest_distances_Å": {"its Ru to the face's H": 2.83}, "bader_charge_of_the_bound_molecule_e": 0.08, "binding_energy_eV": {"r²SCAN+rVV10": -1.28, "rev-vdW-DF2": -1.14, "optB88-vdW": -1.51, "HSE06-D3(BJ)": -1.37, "ωB97M-V": -1.39, "spread": "0.37 eV (29%)"}, "vibrations": "calculated", "desorption": {"log10_prefactor_per_second_at_250_C": 18.0, "log10_rate_constant_per_second": {"r²SCAN+rVV10": [4.3, 6.9, 8.7], "rev-vdW-DF2": [5.9, 8.2, 9.8], "optB88-vdW": [1.6, 4.7, 6.8], "HSE06-D3(BJ)": [3.2, 6.0, 7.9], "ωB97M-V": [2.9, 5.8, 7.8], "spread": [4.3, 3.5, 3.0]}}}, "fastest_reaction_by_r²SCAN+rVV10_at_250_C": {"equation": "O–H* + Ru(dmpd)₂ → O–Ru(dmpd)* + Hdmpd", "doubts": ["Its top is the highest structure on the lowest way through all that DFT's search calculated, and may be no true saddle.", "Some of these results are doubtful; see the notes after them."], "sort": "exchange of its dmpd with the face's O–H", "lengths_at_its_top_Å": {"O–H, parting": 1.35, "H–C, forming": 1.41, "Ru–O, forming": 3.38}, "barrier_eV": {"r²SCAN+rVV10": 0.69, "rev-vdW-DF2": 0.67, "optB88-vdW": 0.67, "HSE06-D3(BJ)": 0.81, "ωB97M-V": 0.9, "spread": "0.23 eV (33%)"}, "top_eV": {"r²SCAN+rVV10": -0.59, "rev-vdW-DF2": -0.47, "optB88-vdW": -0.84, "HSE06-D3(BJ)": -0.56, "ωB97M-V": -0.5, "spread": "0.37 eV (63%)"}, "reaction_energy_with_the_by_product_in_the_gas_eV": {"r²SCAN+rVV10": 0.94, "rev-vdW-DF2": 0.92, "optB88-vdW": 0.64, "HSE06-D3(BJ)": 0.78, "ωB97M-V": 0.88, "spread": "0.30 eV (32%)"}, "desorption_barrier_of_the_by_product_eV": {"r²SCAN+rVV10": 1.68, "rev-vdW-DF2": 1.51, "optB88-vdW": 1.65, "HSE06-D3(BJ)": 1.41, "ωB97M-V": 1.55, "spread": "0.27 eV (16%)"}, "vibrations": "calculated", "log10_prefactor_per_second_at_250_C": 12.4, "notes_on_the_results": {"doubts": ["An approximate top stands in for its transition state, so its rate is rough.", "Its rate has the by-product leave before the product takes its settled form. If the two go together, the reaction may last more readily than its rate says, by up to 1.1 decades in r²SCAN+rVV10 at 250 °C."]}}}}, "co_reactant_on_the_clean_surface": {"Ru(0001)": {"cell": "1.01 nm², 64 atoms before the gas, 3×3 k-points and 510 eV", "doubts": ["Some of these results are doubtful; see the notes after them."], "whole_molecule": {"held_by": "2 bonds between its H and the face's Ru", "shortest_distances_Å": {"its H to the face's Ru": 1.7}, "its_most_stretched_bond": "H–H, by 28%", "bader_charge_of_the_bound_molecule_e": -0.07, "binding_energy_eV": {"r²SCAN+rVV10": -0.68, "rev-vdW-DF2": -0.51, "optB88-vdW": -0.43, "spread": "0.25 eV (37%)"}, "vibrations": "calculated", "desorption": {"log10_prefactor_per_second_at_250_C": 14.7, "log10_rate_constant_per_second": {"r²SCAN+rVV10": [7.1, 8.5, 9.5], "rev-vdW-DF2": [9.1, 10.2, 10.9], "optB88-vdW": [10.1, 11.0, 11.6], "spread": [3.0, 2.5, 2.1]}}}, "fastest_reaction_by_r²SCAN+rVV10_at_250_C": {"equation": "H₂ → H* + H*", "doubts": ["Some of these results are doubtful; see the notes after them."], "sort": "scission of its H–H bond", "lengths_at_its_top_Å": {"H–H, parting": 1.17}, "bader_charge_of_the_gas's_atoms_at_its_end_e": -0.56, "barrier_eV": {"r²SCAN+rVV10": 0.02, "rev-vdW-DF2": 0.03, "optB88-vdW": 0.04, "spread": "0.02 eV"}, "top_eV": {"r²SCAN+rVV10": -0.66, "rev-vdW-DF2": -0.48, "optB88-vdW": -0.38, "spread": "0.28 eV (42%)"}, "reaction_energy_eV": {"r²SCAN+rVV10": -1.38, "rev-vdW-DF2": -1.17, "optB88-vdW": -1.04, "spread": "0.34 eV (25%)"}, "vibrations": "calculated", "notes_on_the_results": {"doubts": ["By r²SCAN+rVV10 at 250 °C its H could return within a second, so its rate holds only if that H is carried off."]}}, "log10_rate_of_the_fastest_reaction_per_site_per_second": {"r²SCAN+rVV10": [6.3, 6.2, 6.2], "rev-vdW-DF2": [6.3, 6.2, 6.2], "optB88-vdW": [6.3, 6.2, 6.2], "spread": [0.0, 0.0, 0.0]}, "notes_on_the_results": {"doubts": ["The bound molecule has a bond far longer than in the gas (H–H, by 28%), so it's only loosely called whole."]}}}, "co_reactant_on_what_the_precursor_leaves_at_250_C": {"SiO₂": {"cell": "1.45 nm², 119 atoms before the gas, 1×1 k-points and 540 eV", "whole_molecule": {"held_by": "2 bonds between its H and the face's Ru", "shortest_distances_Å": {"its H to the face's Ru": 1.74}, "its_most_stretched_bond": "H–H, by 15%", "bader_charge_of_the_bound_molecule_e": -0.04, "binding_energy_eV": {"r²SCAN+rVV10": -0.6, "rev-vdW-DF2": -0.51, "optB88-vdW": -0.49, "HSE06-D3(BJ)": -0.58, "ωB97M-V": -0.62, "spread": "0.13 eV (22%)"}, "vibrations": "calculated", "desorption": {"log10_prefactor_per_second_at_250_C": 15.5, "log10_rate_constant_per_second": {"r²SCAN+rVV10": [9.6, 10.7, 11.5], "rev-vdW-DF2": [10.6, 11.5, 12.2], "optB88-vdW": [10.8, 11.7, 12.3], "HSE06-D3(BJ)": [9.9, 10.9, 11.7], "ωB97M-V": [9.4, 10.6, 11.4], "spread": [1.4, 1.1, 0.9]}}}, "fastest_reaction_by_r²SCAN+rVV10_at_250_C": {"equation": "Ru(dmpd)* + H₂ → RuH* + Hdmpd", "doubts": ["Some of these results are doubtful; see the notes after them."], "sort": "transfer of its hydrogen to the fragment's dmpd", "lengths_at_its_top_Å": {"H–H, parting": 1.56, "H–C, forming": 1.7, "Ru–H, forming": 1.62}, "barrier_eV": {"r²SCAN+rVV10": 0.36, "rev-vdW-DF2": 0.4, "optB88-vdW": 0.42, "HSE06-D3(BJ)": 0.39, "ωB97M-V": 0.42, "spread": "0.06 eV (17%)"}, "top_eV": {"r²SCAN+rVV10": -0.25, "rev-vdW-DF2": -0.12, "optB88-vdW": -0.07, "HSE06-D3(BJ)": -0.18, "ωB97M-V": -0.2, "spread": "0.18 eV (72%)"}, "reaction_energy_with_the_by_product_in_the_gas_eV": {"r²SCAN+rVV10": 2.47, "rev-vdW-DF2": 2.83, "optB88-vdW": 2.83, "HSE06-D3(BJ)": 2.21, "ωB97M-V": 2.01, "spread": "0.82 eV (33%)"}, "desorption_barrier_of_the_by_product_eV": {"r²SCAN+rVV10": 2.86, "rev-vdW-DF2": 3.07, "optB88-vdW": 3.05, "HSE06-D3(BJ)": 2.59, "ωB97M-V": 2.41, "spread": "0.66 eV (23%)"}, "vibrations": "calculated", "log10_prefactor_per_second_at_250_C": 13.2, "notes_on_the_results": {"doubts": ["By r²SCAN+rVV10 at 250 °C its product mostly falls back, so its rate rests on the assumed further step, and would be higher if that is quicker.", "The total spin changes on its way, and that crossing wasn't calculated."]}}, "log10_rate_of_the_fastest_reaction_per_site_per_second": {"r²SCAN+rVV10": [-6.2, -6.8, -7.3], "rev-vdW-DF2": [-8.1, -8.4, -8.6], "optB88-vdW": [-8.3, -8.6, -8.8], "HSE06-D3(BJ)": [-6.4, -7.0, -7.0], "ωB97M-V": [-6.1, -6.8, -5.5], "spread": [2.2, 1.8, 3.3]}, "other_reactions": [{"equation": "Ru(dmpd)* + H₂ → RuH(dmpd)* + H*, with that H on an atom that held the fragment", "r²SCAN+rVV10": {"top_eV": 0.13, "reaction_energy_eV": -0.13}, "notes_on_the_results": {"doubts": ["At 250 °C its product mostly falls back."]}}]}}, "comparison": {"about": "These are calculated steps on ideal slabs, and no forecast of whether or where a film grows, even where the methods agree. A rule that we built on such steps called 22 of 50 published cases of selective deposition rightly (44%), where always saying “no selectivity” gets 25. What follows comes from the same states as the rates above. The precursor's uptake is how often an empty site gains it for at least a second. Where the bound molecule stays that long, every collision is assumed to count, less any that a calculated saddle before that state turns back. Otherwise it's the collisions times the chance of its likeliest reaction that leaves its central atom there. It has a range where a product can fall back or carry that atom off, or where the whole molecule, if it ignored its neighbours, would fill most sites but leaves within a second, as the further step that uses that state up takes a second or no time. Where r²SCAN+rVV10 has a by-product leave within that second, its calculated exit is the further step, and gives no range.", "log10_of_the_precursor's_uptake_on_Ru(0001)_over_that_on_SiO₂": {"r²SCAN+rVV10": [9.6, 7.4, 5.9], "rev-vdW-DF2": [9.4, 7.2, 5.8], "optB88-vdW": ["0.0 to 6.0", 4.5, 3.5], "spread": [9.6, 2.9, 2.4]}, "at_250_C": "By r²SCAN+rVV10, on Ru(0001) the precursor binds by 3.7 eV and stays, and is assumed to be taken up at every collision, which is an upper limit, as any barrier on its way in is left out. On Ru(0001) its bound state already has a bond far longer than in the gas, and so is partly reacted. On SiO₂ the precursor is taken up by reacting (O–H* + Ru(dmpd)₂ → O–Ru(dmpd)* + Hdmpd), at very roughly 10^-3 s⁻¹. On SiO₂ the top is approximate, so the rate is rough. On SiO₂ that reaction may have an easier way than the one that is given, so the rate may be too low. Its calculated uptake is at least tenfold faster on Ru(0001) by all 3 methods."}}